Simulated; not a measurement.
{"material": "amorphous SiO₂/largely crystalline HfO₂ with an oxide layer of 50% Be and 50% In", "family": "dipole layers between amorphous silica and largely crystalline hafnia", "design": {"dopant": "Be", "codopant": "In", "share": 50}, "added_cations_1e14_per_cm2": {"Be": 3.63, "In": 3.63}, "method": "Learned potentials made this structure. NEP89 quenched the two films, and PET-MAD relaxed them, and then, with every mass set to 25 u, melted the middle of the stack at 5000 K, held it at 3200 K for 4.5 ps, cooled it to 1400 K in 9 ps and then to 100 K, and relaxed it. r²SCAN at 500 eV (PAW, Γ point, dipole correction) then relaxed it for up to 12 steps, towards 0.12 eV/Å. Atoms tagged 0 stayed where the potentials put them, and those tagged 2 moved as one body. The undoped stacks' and crystalline oxides' values were calculated beforehand in the DFT code, with the same PAW files. A threshold shift is the vacuum step of a blank, which is the same stack with a layer of HfO₂, less this stack's.", "check_against_measurements": "This method missed its check: for six elements, differences between mean shifts were 0.32 V off, where 0.25 was allowed and predicting no change gives 0.44. That supports a large change's direction, and not its size. The other quantities are unchecked. No measured shift was compared for Be. No measured shift was compared for In.", "limits": "There is no silicon channel, gate metal or fixed charge, and the layer was put at the interface by hand. The potentials have no explicit long-range electrostatics. PET-MAD's energies favour large dipoles more than r²SCAN's do, so it probably exaggerates differences between layers. The slab's free faces can set its gap. The melt's height is fixed by an assumed volume for each oxide, which the added thickness mostly repeats.", "note": "This is one small glass. Its step scatters from glass to glass by 0.6 to 1.2 V, depending on the layer, so only the mean of many is a prediction. A state's shares are as the DFT code divides it among the atoms, and another division would give other shares.", "zero_of_the_shifts": "The blank only adds HfO₂ to HfO₂, which should shift nothing, yet its vacuum step lies 0.26 ± 0.05 V from that of the stack with no layer, for an unknown cause. So the zero of these shifts is unsure by about that much, and those from the blank were mostly more negative than the measured ones. This layer's mean shift is negative from the blank and positive from the stack with no layer, so the calculation doesn't show which way it moves a threshold.", "threshold_shift_of_all_cells_V": {"mean": -0.078, "standard_error": 0.077, "cells": 125, "mean_from_the_stack_with_no_layer": 0.182}, "r2SCAN": {"vacuum_step_hafnia_less_silica_eV": -1.853, "slab_gap_eV": 3.595, "highest_filled_state_shares": {"O": 0.95, "Si": 0.01, "Hf": 0.03, "In": 0.0, "Be": 0.01}, "lowest_empty_state_shares": {"O": 0.53, "Si": 0.01, "Hf": 0.1, "In": 0.35, "Be": 0.01}, "threshold_shift_V": 0.163, "largest_force_left_eV_per_angstrom": 0.097, "dopants": {"Be": {"effective_coordination_number": 3.4, "oxygen_bond_angstrom": 1.603, "share_of_its_oxygens_on_Si": 0.64, "share_of_its_oxygens_on_Hf": 0.55}, "In": {"effective_coordination_number": 4.86, "oxygen_bond_angstrom": 2.135, "share_of_its_oxygens_on_Si": 0.28, "share_of_its_oxygens_on_Hf": 0.78}}, "Si_O_Si_bridges": 41, "oxygens_on_one_Si": 14, "O_O_bonds": 0}, "structure_from_the_learned_potentials": {"cell_angstrom": [10.5, 10.5, 28.0], "elements": "O O O O O O O O O Si O O Si Si O Si Si Si O O O O O O O Si O O O O O Si O O O O O O O O O O Si Si Si O Si O O O Si O O O Si Si O O Si Si Si O Si O Si Si O O Si O Si Si O Hf O O O O O O O Hf Hf O O O Hf Hf O Hf O O O Hf Hf O Hf O O O Hf O O O O O O Hf O O O O Hf O O Hf O Hf Hf O O O O Hf O Hf O O O O O Hf O Hf Hf O Hf Hf O Hf O Hf O O O In Be O O Be O O O O Be Be In O O In In O", "tags": "100100010010101110101101110110001101111000110010000000101110111110110000222121121221112121122211111112121211212221111122122112111222221221222122111111111111111111", "positions_angstrom": [[4.968, 4.554, 10.812], [7.977, 2.748, 6.784], [0.426, 9.484, 7.366], [0.072, 7.404, 11.303], [2.584, 2.646, 5.656], [4.185, 0.449, 6.117], [9.515, 9.741, 5.179], [1.384, 5.807, 9.647], [2.039, 4.202, 7.682], [7.746, 1.691, 7.979], [0.137, 10.019, 11.974], [6.371, 1.012, 7.522], [2.688, 1.329, 9.314], [0.568, 9.525, 5.739], [8.224, 7.711, 14.569], [5.419, 5.45, 9.55], [0.044, 5.92, 10.591], [9.56, 9.828, 8.154], [6.339, 10.46, 10.163], [1.297, 8.131, 5.242], [0.739, 2.08, 12.548], [3.698, 0.143, 9.635], [8.597, 4.931, 5.542], [8.385, 8.706, 12.061], [7.434, 2.186, 9.506], [4.147, 3.189, 10.935], [0.085, 3.268, 6.154], [6.139, 7.595, 12.849], [4.603, 8.826, 11.042], [8.351, 9.051, 7.398], [9.152, 0.88, 7.984], [5.559, 10.349, 6.775], [3.485, 2.72, 9.526], [1.573, 4.248, 13.889], [2.138, 6.81, 7.418], [1.407, 1.13, 10.269], [9.591, 9.308, 9.688], [7.196, 3.83, 17.027], [5.252, 2.063, 11.33], [9.245, 4.48, 8.126], [2.243, 1.184, 7.808], [7.773, 6.522, 7.493], [1.321, 3.594, 12.407], [1.803, 5.799, 14.39], [9.147, 3.828, 6.618], [1.614, 5.299, 5.359], [8.413, 4.009, 15.864], [8.038, 7.598, 5.156], [1.598, 0.23, 5.406], [6.657, 4.666, 8.753], [1.607, 3.85, 6.164], [4.051, 5.562, 8.676], [10.165, 6.702, 6.522], [6.602, 9.758, 5.635], [6.696, 1.451, 10.77], [1.216, 6.734, 6.083], [2.646, 0.094, 12.421], [7.079, 7.5, 17.116], [4.992, 9.728, 9.631], [2.69, 1.112, 6.239], [7.449, 8.562, 13.389], [8.986, 5.937, 9.99], [9.789, 8.844, 11.238], [2.509, 6.746, 13.304], [1.256, 0.687, 11.836], [8.066, 5.465, 8.674], [5.992, 6.836, 10.114], [7.659, 1.475, 12.03], [8.619, 6.443, 6.12], [5.19, 9.317, 8.007], [2.451, 5.576, 8.43], [8.099, 9.102, 5.786], [5.585, 3.924, 21.026], [4.115, 7.424, 22.414], [2.819, 2.177, 22.789], [5.827, 6.241, 15.418], [5.262, 9.174, 22.839], [6.956, 5.664, 19.066], [9.507, 2.242, 18.96], [8.114, 3.926, 20.836], [4.567, 0.254, 16.926], [6.701, 5.674, 21.317], [1.45, 2.177, 21.314], [1.804, 2.086, 19.131], [9.541, 5.652, 18.801], [1.745, 7.424, 17.294], [1.452, 9.176, 21.311], [0.582, 5.729, 17.426], [0.013, 2.174, 22.84], [4.482, 6.643, 13.96], [7.047, 0.403, 17.269], [2.82, 9.179, 22.786], [2.818, 5.68, 22.787], [4.115, 0.424, 22.416], [8.401, 3.879, 18.793], [4.313, 9.262, 19.036], [3.105, 3.872, 18.698], [9.854, 0.466, 17.123], [1.735, 3.924, 17.204], [9.71, 3.892, 16.893], [5.767, 9.186, 17.614], [2.865, 7.426, 20.829], [4.192, 5.641, 18.893], [5.26, 5.673, 22.839], [8.413, 2.891, 14.765], [8.069, 5.677, 22.793], [1.995, 0.131, 16.886], [5.777, 2.055, 17.316], [0.335, 3.927, 21.027], [9.456, 9.137, 18.938], [0.336, 7.426, 21.026], [0.013, 9.176, 22.839], [9.366, 7.426, 22.419], [4.583, 3.956, 17.007], [6.956, 2.267, 19.113], [5.616, 5.791, 17.462], [0.45, 6.213, 15.177], [3.097, 0.374, 18.665], [4.114, 3.923, 22.417], [8.115, 0.426, 20.834], [1.787, 9.225, 19.199], [8.071, 2.178, 22.794], [8.116, 7.425, 20.835], [3.944, 3.631, 15.005], [1.717, 5.65, 19.16], [6.702, 2.176, 21.319], [3.989, 8.998, 13.924], [4.274, 2.115, 18.702], [4.655, 4.736, 13.526], [2.864, 0.426, 20.83], [5.587, 0.426, 21.027], [9.367, 0.424, 22.418], [0.336, 0.426, 21.023], [1.45, 5.677, 21.313], [3.101, 7.479, 18.755], [5.261, 2.175, 22.844], [6.703, 9.175, 21.316], [8.485, 0.452, 18.711], [5.589, 7.425, 21.026], [9.365, 3.925, 22.42], [8.07, 9.178, 22.792], [8.423, 7.424, 18.675], [2.862, 3.926, 20.832], [0.012, 5.676, 22.841], [8.379, 5.589, 15.54], [7.138, 1.481, 13.974], [3.693, 9.465, 12.423], [2.845, 3.394, 11.867], [2.86, 2.028, 14.909], [9.462, 6.836, 15.379], [6.918, 9.926, 14.053], [4.555, 7.544, 17.283], [0.332, 4.653, 11.628], [5.6, 2.284, 15.229], [7.291, 6.804, 15.534], [5.705, 7.709, 11.306], [0.545, 2.134, 17.366], [6.982, 9.112, 19.195], [3.096, 5.613, 15.423], [3.297, 0.076, 15.076], [0.474, 9.173, 17.433], [9.703, 7.409, 16.928]]}, "structure_after_r2SCAN": {"cell_angstrom": [10.5, 10.5, 28.0], "elements": "O O O O O O O O O Si O O Si Si O Si Si Si O O O O O O O Si O O O O O Si O O O O O O O O O O Si Si Si O Si O O O Si O O O Si Si O O Si Si Si O Si O Si Si O O Si O Si Si O Hf O O O O O O O Hf Hf O O O Hf Hf O Hf O O O Hf Hf O Hf O O O Hf O O O O O O Hf O O O O Hf O O Hf O Hf Hf O O O O Hf O Hf O O O O O Hf O Hf Hf O Hf Hf O Hf O Hf O O O In Be O O Be O O O O Be Be In O O In In O", "tags": "100100010010101110101101110110001101111000110010000000101110111110110000222121121221112121122211111112121211212221111122122112111222221221222122111111111111111111", "positions_angstrom": [[4.992, 4.553, 10.779], [7.977, 2.748, 6.784], [0.426, 9.484, 7.366], [0.096, 7.351, 11.309], [2.584, 2.646, 5.656], [4.185, 0.449, 6.117], [9.515, 9.741, 5.179], [1.394, 5.782, 9.652], [2.039, 4.202, 7.682], [7.746, 1.691, 7.979], [0.254, 9.948, 11.953], [6.371, 1.012, 7.522], [2.736, 1.326, 9.297], [0.568, 9.525, 5.739], [8.397, 7.646, 14.356], [5.428, 5.449, 9.517], [0.056, 5.869, 10.592], [9.56, 9.828, 8.154], [6.357, 10.446, 10.125], [1.297, 8.131, 5.242], [0.814, 2.008, 12.572], [3.7, 0.112, 9.645], [8.597, 4.931, 5.542], [8.432, 8.762, 11.935], [7.438, 2.207, 9.49], [4.222, 3.162, 10.888], [0.085, 3.268, 6.154], [6.28, 7.549, 12.698], [4.651, 8.776, 10.976], [8.351, 9.051, 7.398], [9.152, 0.88, 7.984], [5.559, 10.349, 6.775], [3.609, 2.68, 9.459], [1.742, 4.187, 13.81], [2.138, 6.81, 7.418], [1.474, 1.144, 10.281], [9.67, 9.286, 9.664], [7.423, 3.759, 16.75], [5.328, 2.056, 11.337], [9.245, 4.48, 8.126], [2.243, 1.184, 7.808], [7.773, 6.522, 7.493], [1.377, 3.52, 12.353], [1.982, 5.788, 14.14], [9.147, 3.828, 6.618], [1.614, 5.299, 5.359], [8.632, 3.932, 15.584], [8.038, 7.598, 5.156], [1.598, 0.23, 5.406], [6.657, 4.666, 8.753], [1.607, 3.85, 6.164], [4.051, 5.562, 8.676], [10.165, 6.702, 6.522], [6.602, 9.758, 5.635], [6.743, 1.422, 10.736], [1.216, 6.734, 6.083], [2.741, 0.029, 12.408], [7.29, 7.402, 16.835], [5.005, 9.723, 9.606], [2.69, 1.112, 6.239], [7.549, 8.521, 13.267], [8.995, 5.901, 10.003], [9.872, 8.815, 11.196], [2.703, 6.617, 12.984], [1.344, 0.64, 11.827], [8.066, 5.465, 8.674], [6.051, 6.828, 10.032], [7.764, 1.354, 11.941], [8.619, 6.443, 6.12], [5.19, 9.317, 8.007], [2.451, 5.576, 8.43], [8.099, 9.102, 5.786], [5.822, 3.843, 20.718], [4.352, 7.344, 22.106], [3.056, 2.097, 22.481], [6.034, 6.126, 15.168], [5.499, 9.093, 22.531], [7.189, 5.586, 18.793], [9.751, 2.16, 18.634], [8.351, 3.845, 20.528], [4.768, 0.192, 16.651], [6.938, 5.593, 21.009], [1.688, 2.096, 21.006], [2.015, 2.018, 18.811], [9.766, 5.574, 18.501], [1.944, 7.354, 17.016], [1.689, 9.095, 21.003], [0.797, 5.651, 17.127], [0.25, 2.093, 22.532], [4.653, 6.546, 13.754], [7.258, 0.35, 16.964], [3.057, 9.098, 22.478], [3.055, 5.599, 22.48], [4.352, 0.343, 22.108], [8.649, 3.794, 18.497], [4.537, 9.192, 18.731], [3.325, 3.811, 18.404], [10.056, 0.388, 16.797], [1.996, 3.858, 16.859], [9.952, 3.818, 16.585], [5.98, 9.116, 17.298], [3.102, 7.345, 20.521], [4.414, 5.586, 18.632], [5.497, 5.593, 22.531], [8.611, 2.78, 14.522], [8.306, 5.596, 22.485], [2.193, 0.04, 16.623], [5.972, 1.989, 17.052], [0.572, 3.846, 20.719], [9.676, 9.074, 18.649], [0.573, 7.346, 20.718], [0.25, 9.095, 22.531], [9.603, 7.345, 22.111], [4.786, 3.906, 16.776], [7.193, 2.192, 18.82], [5.841, 5.712, 17.213], [0.63, 6.246, 14.872], [3.313, 0.302, 18.375], [4.351, 3.842, 22.109], [8.352, 0.345, 20.526], [2.003, 9.151, 18.902], [8.308, 2.097, 22.486], [8.353, 7.344, 20.527], [3.992, 3.585, 14.841], [1.935, 5.552, 18.845], [6.939, 2.095, 21.011], [4.1, 8.854, 13.768], [4.49, 2.043, 18.437], [4.767, 4.615, 13.366], [3.102, 0.345, 20.522], [5.824, 0.345, 20.719], [9.604, 0.344, 22.11], [0.573, 0.345, 20.715], [1.687, 5.596, 21.005], [3.328, 7.415, 18.447], [5.498, 2.094, 22.536], [6.94, 9.094, 21.008], [8.71, 0.387, 18.391], [5.826, 7.344, 20.718], [9.602, 3.844, 22.112], [8.308, 9.097, 22.484], [8.641, 7.358, 18.382], [3.099, 3.845, 20.524], [0.249, 5.595, 22.533], [8.6, 5.507, 15.254], [7.262, 1.377, 13.872], [3.763, 9.348, 12.303], [2.874, 3.311, 11.76], [2.961, 1.944, 14.777], [9.642, 6.792, 15.114], [6.982, 9.826, 14.022], [4.773, 7.468, 16.99], [0.36, 4.586, 11.618], [5.71, 2.246, 15.006], [7.488, 6.69, 15.29], [5.808, 7.719, 11.2], [0.802, 2.038, 16.989], [7.199, 9.036, 18.877], [3.253, 5.651, 15.209], [3.462, 0.006, 14.831], [0.677, 9.097, 17.13], [9.904, 7.343, 16.658]]}, "run_times": ["melt and quench of 2 cells with the learned potential PET-MAD, 64 runs (162 atoms): 2,107 to 5,176 s each on 4 vCPUs (AMD EPYC, Intel Xeon).", "r²SCAN relaxation, 128 runs (162 atoms): 114 to 849 s each on 16 vCPUs (AMD EPYC, Intel Xeon).", "HSE06 single point, 4 runs (162 atoms): 663 to 802 s each on 16 vCPUs (Intel Xeon)."]}